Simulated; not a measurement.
{"formula": "AlSb", "space_group": "F-43m", "property": "a dopant's or impurity's charge states, levels and formation energy", "of": {"defect": "interstitial Fe"}, "series": ["Guests between the atoms in AlSb (F-43m)", "Fe between the atoms in different crystals"], "results": {"r²SCAN+rVV10": {"method": {"name": "r²SCAN+rVV10 supercell at one k-point, searched from several starting structures in PBEsol, corrected for its size, and set against HSE06's band edges, with the energies of the states that are stable or nearly so from a larger supercell of 128 atoms at four k-points", "program": "VASP 6.6.1 for the supercells and the alignment of the band edges, and our DFT code for the host's permittivities, gap in HSE06 and competing phases, with our own scripts for the search, the relaxations and the size correction", "known_error": "As it's run here, against 10 measured levels of interstitials (all in Si or Ge), this method was 0.08 eV off on average, or 7% of the gap (18% at worst), where guessing mid-gap is 27% off. Any that it didn't find in the gap (2) count as at its edge. That passed our mark. The tests of the method as it's run here weren't blind: the calculation, and our rules for which values count, were refined after results on those cases had been seen, though nothing was fitted to them. Formation energies were checked only for 8 interstitial 3d metals in Si, and were 0.43 eV (16%) from measured ones on average, and mostly too low.", "formation_energies": "They are VASP's, all shifted by under 0.01 eV, which is our DFT code's difference from it on single points at a charge of +1, each with its own elements. That is because VASP's PAW files here are lighter."}, "values": {"host_band_gap_in_HSE06_eV": 1.76, "stable_charges": [1, 0, -1], "transition_levels": [{"charges": "+1/0", "above_valence_band_eV": 0.94, "below_conduction_band_eV": 0.81}, {"charges": "0/-1", "above_valence_band_eV": 1.63, "below_conduction_band_eV": 0.13}], "formation_energy_with_fermi_level_at_valence_band_top_eV": {"+2": 1.45, "+1": 1.35, "0": 2.29, "-1": 3.92, "-2": 5.9, "-3": 8.32}, "formation_energy_with_fermi_level_in_mid_gap_eV": 2.23, "growth_for_these_energies": {"favours_the_defect": "most", "chemical_potentials_from_elements_at_0_K_eV": {"Fe": -0.1}, "in_equilibrium_with": ["elemental Sb", "solid Fe₂Al from Alexandria"]}, "unpaired_electrons": {"+1": 3, "0": 2, "-1": 3}, "capture_of_a_carrier": {"check_of_the_relaxation_energy": {"method": "r²SCAN+rVV10 in VASP, on its own structures, corrected for each cell's size", "in_the_first_supercell_at_one_k_point_eV": 0.17, "in_128_atoms_with_four_k_points_eV": 0.17}, "charge_before": 0, "captures": "hole", "zero_phonon_line_eV": 0.94, "relaxation_energy_eV": 0.17, "mean_phonon_energy_meV": 33, "huang_rhys_factor": 5.3, "classical_barrier_to_nonradiative_capture_eV": 0.86, "emission_peak_if_radiative_eV": 0.77, "emission_width_at_300_K_eV": 0.24}}, "bader_charges": {"method": "Bader's partition of r²SCAN+rVV10's density in our DFT code, on VASP's structures and spins, in units of e. They are usually much smaller than formal charges.", "by_the_cell's_charge": {"+1": {"guest": 0.26, "nearest_neighbours": [{"element": "Al", "count": 4, "mean_charge": 1.78, "in_the_perfect_crystal": 1.84}, {"element": "Sb", "count": 6, "mean_charge": -1.76, "in_the_perfect_crystal": -1.84}]}, "0": {"guest": -0.09, "nearest_neighbours": [{"element": "Al", "count": 4, "mean_charge": 1.79, "in_the_perfect_crystal": 1.84}, {"element": "Sb", "count": 6, "mean_charge": -1.79, "in_the_perfect_crystal": -1.84}]}, "−1": {"guest": -0.44, "nearest_neighbours": [{"element": "Al", "count": 4, "mean_charge": 1.79, "in_the_perfect_crystal": 1.84}, {"element": "Sb", "count": 4, "mean_charge": -1.81, "in_the_perfect_crystal": -1.84}]}}}, "second_code": {"method": "Our DFT code repeated the stable states in r²SCAN+rVV10 as single points on VASP's structures and spins, with its own PAW files and its own energies of the elements. It then searched each for a lower electronic state, with the spin free and the atoms held. The structures, the band edges, any change in a larger supercell and any hydrogen-like estimate are taken from the first calculation, so those aren't checked.", "levels_above_valence_band": {"(+1/0)": {"VASP_eV": 0.94, "dft_eV": 0.97, "difference_as_percent_of_the_gap": 1.4}, "(0/−1)": {"VASP_eV": 1.63, "dft_eV": 1.65, "difference_as_percent_of_the_gap": 1.1}}, "formation_energy_from_the_elements_in_mid_gap": {"VASP_eV": 2.13, "dft_eV": 2.13, "difference_as_percent": 0.0}, "search_by_charge": {"+1": "It found no state more than 0.05 eV lower.", "0": "It found no state more than 0.05 eV lower.", "−1": "It found no state more than 0.05 eV lower."}}}, "HSE06": {"method": {"name": "HSE06 supercell at one k-point, with the atoms relaxed from where r²SCAN+rVV10 left them after a search in PBEsol, and also from where the other hybrid did, and corrected for its size, with r²SCAN+rVV10's changes of energy in a larger supercell of 128 atoms at four k-points", "program": "Our DFT code, after the semilocal runs in VASP 6.6.1, with our own scripts for the search, the relaxations and the size correction", "known_error": "As it's run here, against 9 measured levels of interstitials (all in Si or Ge), this method was 0.13 eV off on average, or 12% of the gap (28% at worst), where guessing mid-gap is 26% off. Any that it didn't find in the gap (2) count as at its edge. That missed our pass mark, since it lacked over a fifth of the levels. It gave no value for 1 more. The tests of the method as it's run here weren't blind: the calculation, and our rules for which values count, were refined after results on those cases had been seen, though nothing was fitted to them."}, "values": {"host_band_gap_eV": 1.76, "stable_charges": [1, 0, -1], "transition_levels": [{"charges": "+1/0", "above_valence_band_eV": 1.34, "below_conduction_band_eV": 0.42}, {"charges": "0/-1", "above_valence_band_eV": 1.74, "below_conduction_band_eV": 0.02}], "capture_of_a_carrier": {"charge_before": 0, "captures": "hole", "zero_phonon_line_eV": 1.34, "relaxation_energy_eV": 0.1, "mean_phonon_energy_meV": null, "huang_rhys_factor": null, "classical_barrier_to_nonradiative_capture_eV": null, "emission_peak_if_radiative_eV": 1.24, "emission_width_at_300_K_eV": 0.17}}}, "DD-RSH-CAM": {"method": {"name": "DD-RSH-CAM supercell at one k-point, with the atoms relaxed from where r²SCAN+rVV10 left them after a search in PBEsol, and also from where the other hybrid did, and corrected for its size, with r²SCAN+rVV10's changes of energy in a larger supercell of 128 atoms at four k-points", "program": "Our DFT code, after the semilocal runs in VASP 6.6.1, with our own scripts for the search, the relaxations and the size correction", "known_error": "As it's run here, against 9 measured levels of interstitials (all in Si or Ge), this method was 0.23 eV off on average, or 20% of the gap (54% at worst), and mostly too high, where guessing mid-gap is 26% off. Any that it didn't find in the gap (2) count as at its edge. That missed our pass mark, since it lacked over a fifth of the levels. It gave no value for 1 more. The tests of the method as it's run here weren't blind: the calculation, and our rules for which values count, were refined after results on those cases had been seen, though nothing was fitted to them."}, "values": {"host_band_gap_eV": 1.79, "stable_charges": [2, 1, 0, -1], "transition_levels": [{"charges": "+2/+1", "above_valence_band_eV": 0.64, "below_conduction_band_eV": 1.15}, {"charges": "+1/0", "above_valence_band_eV": 1.37, "below_conduction_band_eV": 0.43}, {"charges": "0/-1", "above_valence_band_eV": 1.79, "below_conduction_band_eV": 0.0}], "capture_of_a_carrier": {"charge_before": 2, "captures": "electron", "zero_phonon_line_eV": 1.15, "relaxation_energy_eV": 0.12, "mean_phonon_energy_meV": 35, "huang_rhys_factor": 3.5, "classical_barrier_to_nonradiative_capture_eV": 2.16, "emission_peak_if_radiative_eV": 1.03, "emission_width_at_300_K_eV": 0.2}}}}, "agreement": "The functionals r²SCAN+rVV10, HSE06 and DD-RSH-CAM agree that this defect can turn positive (a donor level) or negative (an acceptor level), but not on its charges: in r²SCAN+rVV10 and HSE06 it is stable at a charge of +1, 0 and −1; in DD-RSH-CAM at +2, +1, 0 and −1. A level counts here however deep it is, and needn't dope the crystal. Of the levels that can be compared, (+1/0) differs most: r²SCAN+rVV10, HSE06 and DD-RSH-CAM put it 53%, 76% and 77% of the way up their gaps, and differ by 24% of the gap. These results aren't independent: the hybrids start from r²SCAN+rVV10's structures and spins, or from each other's, and try no other charge, and r²SCAN+rVV10 takes HSE06's band edges. At a charge of 0 their spins differ, with a net moment of 2 μB in r²SCAN+rVV10, 4 μB in HSE06 and 4 μB in DD-RSH-CAM.", "formation_energy_from_the_elements_in_mid_gap": {"about": "The guest comes from its element at 0 K, and any atom that it replaces returns to its own, so no compound limits their chemical potentials. The Fermi level is in the middle of HSE06's gap, and each method has its own lowest charge there. The elements have r²SCAN's structures and magnetic orders in each method, but for weak moments and moves worth under 0.05 eV, and any change that r²SCAN found in a larger supercell is added in each, unless the notes on HSE06 say otherwise. Unless it's noted otherwise, the r²SCAN and rev-vdW-DF2 values are VASP's, shifted by our DFT code's difference from it on single points in r²SCAN. The HSE06 value comes from the same code and supercells as its levels, with no dispersion forces. The rev-vdW-DF2 value comes from single points in VASP on r²SCAN's structures and spins, at each charge within 0.5 eV of the lowest in r²SCAN. HSE06's and rev-vdW-DF2's formation energies haven't been checked against measurements. The charge in mid-gap is +1 in r²SCAN+rVV10, +1 in HSE06, 0 in rev-vdW-DF2. HSE06's value rests on elemental Fe, and a hybrid is poorly suited to a magnetic metal.", "r²SCAN+rVV10": {"program": "VASP, shifted towards our DFT code", "charge": 1, "energy_eV": 2.13}, "HSE06": {"program": "our DFT code", "charge": 1, "energy_eV": 1.57, "by_charge_with_fermi_level_at_valence_band_top_eV": {"+1": 0.69, "0": 2.03, "−1": 3.77}}, "rev-vdW-DF2": {"program": "VASP, shifted towards our DFT code", "charge": 0, "energy_eV": 2.17}, "agreement": {"on_the_sign": "they agree", "spread_eV": 0.6, "spread_as_percent_of_the_mean_size": 31}}, "explaining_quantities": {"about": "These are for the first supercell, and the charges that came out stable, except those whose energy is only an estimate. Each functional relaxes from the last one's structure, and stops once it's predicted to gain under 8 meV more (16 in r²SCAN, after its first step), so distances may be a few hundredths of an Å off its own minimum, or still the last one's. One k-point can split bonds that should be equal, by as much as 6% for a soft centre in a narrow gap, and so a splitting of that size doesn't show a real distortion. A guest's move off its site may be false too. Orbitals are Kohn–Sham ones at the supercell's one k-point, which misses the band edges, and count from that functional's own valence-band top with no correction for the cell's charge, so they aren't transition levels. The nearest atoms needn't all be bonded.", "host_band_edges_on_r²SCAN+rVV10's_structure_with_the_mean_potentials_aligned": {"r²SCAN+rVV10": {"valence_band_top_eV": 0.0, "conduction_band_bottom_eV": 1.42}, "HSE06": {"valence_band_top_eV": -0.26, "conduction_band_bottom_eV": 1.49}}, "host_static_permittivity_in_r²SCAN_principal_values": [11.5, 11.5, 11.5], "r²SCAN+rVV10": {"moments_and_shares": "within VASP's atomic spheres", "by_charge": {"+1": {"nearest_atoms_Å": {"Al": [2.67, 2.71, 2.73, 2.73], "Sb": [2.92, 3.06, 3.08, 3.11, 3.12, 3.2]}, "largest_move_of_a_host_atom_Å": 0.12, "the_cell's_moment_μB": 3, "moment_on_the_guest_μB": 2.83, "highest_filled_orbital": {"eV": -0.04, "percent_on_the_guest": 79}, "lowest_empty_orbital": {"eV": 1.06, "percent_on_the_guest": 81}}, "0": {"no_atom_moved_in_this_functional": true, "nearest_atoms_Å": {"Al": [2.59, 2.6, 2.66, 2.69], "Sb": [3.06, 3.06, 3.06, 3.08, 3.1, 3.11]}, "largest_move_of_a_host_atom_Å": 0.05, "the_cell's_moment_μB": 2, "moment_on_the_guest_μB": 2.27, "highest_filled_orbital": {"eV": 0.58, "percent_on_the_guest": 84}, "lowest_empty_orbital": {"eV": 1.34, "percent_on_the_guest": 37}}, "-1": {"nearest_atoms_Å": {"Al": [2.55, 2.56, 2.62, 2.64], "Sb": [3.09, 3.09, 3.1, 3.11, 3.11, 3.14]}, "largest_move_of_a_host_atom_Å": 0.09, "the_cell's_moment_μB": 3, "moment_on_the_guest_μB": 2.48, "highest_filled_orbital": {"eV": 1.23, "percent_on_the_guest": 38}, "lowest_empty_orbital": {"eV": 1.61, "percent_on_the_guest": 36}}}}, "HSE06": {"moments_and_shares": "Hirshfeld's and Voronoi's, in our DFT code", "by_charge": {"+1": {"nearest_atoms_Å": {"Al": [2.69, 2.73, 2.74, 2.74], "Sb": [2.94, 3.06, 3.08, 3.1, 3.11, 3.18]}, "largest_move_of_a_host_atom_Å": 0.13, "the_cell's_moment_μB": 3, "moment_on_the_guest_μB": 2.86, "highest_filled_orbital": {"eV": -0.18, "percent_on_the_guest": 1}, "lowest_empty_orbital": {"eV": 1.58, "percent_on_the_guest": 19}}, "0": {"nearest_atoms_Å": {"Al": [2.63, 2.64, 2.73, 2.73], "Sb": [2.94, 3.1, 3.1, 3.1, 3.11, 3.22]}, "largest_move_of_a_host_atom_Å": 0.12, "the_cell's_moment_μB": 4, "moment_on_the_guest_μB": 3.08, "highest_filled_orbital": {"eV": 1.28, "percent_on_the_guest": 20}, "lowest_empty_orbital": {"eV": 1.9, "percent_on_the_guest": 15}}, "-1": {"no_atom_moved_in_this_functional": true, "nearest_atoms_Å": {"Al": [2.55, 2.56, 2.62, 2.64], "Sb": [3.09, 3.09, 3.1, 3.11, 3.11, 3.14]}, "largest_move_of_a_host_atom_Å": 0.09, "the_cell's_moment_μB": 3, "moment_on_the_guest_μB": 2.61, "highest_filled_orbital": {"eV": 1.46, "percent_on_the_guest": 19}, "lowest_empty_orbital": {"eV": 2.0, "percent_on_the_guest": 15}}}}, "DD-RSH-CAM": {"moments_and_shares": "Hirshfeld's and Voronoi's, in our DFT code", "by_charge": {"+2": {"nearest_atoms_Å": {"Al": [2.79, 2.8, 2.81, 2.85], "Sb": [3.01, 3.02, 3.03, 3.12, 3.12, 3.16]}, "largest_move_of_a_host_atom_Å": 0.16, "the_cell's_moment_μB": 4, "moment_on_the_guest_μB": 3.72, "highest_filled_orbital": {"eV": -0.23, "percent_on_the_guest": 0}, "lowest_empty_orbital": {"eV": 1.29, "percent_on_the_guest": 22}}, "+1": {"nearest_atoms_Å": {"Al": [2.7, 2.73, 2.75, 2.75], "Sb": [2.95, 3.07, 3.08, 3.1, 3.11, 3.18]}, "largest_move_of_a_host_atom_Å": 0.14, "the_cell's_moment_μB": 3, "moment_on_the_guest_μB": 3.02, "highest_filled_orbital": {"eV": -0.18, "percent_on_the_guest": 0}, "lowest_empty_orbital": {"eV": 1.67, "percent_on_the_guest": 18}}, "0": {"nearest_atoms_Å": {"Al": [2.65, 2.67, 2.73, 2.79], "Sb": [3.02, 3.03, 3.06, 3.13, 3.15, 3.16]}, "largest_move_of_a_host_atom_Å": 0.16, "the_cell's_moment_μB": 4, "moment_on_the_guest_μB": 3.26, "highest_filled_orbital": {"eV": 1.29, "percent_on_the_guest": 19}, "lowest_empty_orbital": {"eV": 1.93, "percent_on_the_guest": 13}}, "-1": {"nearest_atoms_Å": {"Al": [2.62, 2.63, 2.67, 2.78], "Sb": [3.03, 3.03, 3.05, 3.17, 3.18, 3.18]}, "largest_move_of_a_host_atom_Å": 0.17, "the_cell's_moment_μB": 3, "moment_on_the_guest_μB": 3.2, "highest_filled_orbital": {"eV": 1.49, "percent_on_the_guest": 15}, "lowest_empty_orbital": {"eV": 2.14, "percent_on_the_guest": 2}}}}}, "structure": {"host": {"relaxed_in": "r²SCAN+rVV10", "relaxed_by": "our DFT code", "cell": {"a": 6.158}, "sites": [["Al", "4a", 0, 0, 0], ["Sb", "4c", 0.25, 0.25, 0.25]], "starting_structure": "a measured one from the Crystallography Open Database"}, "defect_in_r²SCAN+rVV10": {"supercell_vectors_Å": [[9.237, 0.0, -9.237], [0.0, 9.237, -9.237], [9.237, 9.237, 0.0]], "the_16_nearest_atoms_from_the_guest_by_charge_Å": {"+1": [["Al", -1.51, 1.62, -1.5], ["Al", 1.54, 1.61, 1.54], ["Al", -1.6, -1.47, 1.64], ["Al", 1.65, -1.48, -1.6], ["Sb", 0.02, -2.92, 0.02], ["Sb", 0.04, 0.07, -3.06], ["Sb", -3.08, 0.08, 0.04], ["Sb", 3.11, 0.08, 0.01], ["Sb", 0.0, 0.07, 3.12], ["Sb", 0.02, 3.2, 0.02], ["Al", -1.53, -4.51, -1.52], ["Al", 1.56, -4.51, 1.57], ["Al", -1.54, -1.47, -4.6], ["Al", -4.61, -1.47, -1.53], ["Al", 4.65, -1.47, 1.58], ["Al", 1.57, -1.47, 4.65]], "0": [["Al", 1.51, 1.48, 1.49], ["Al", -1.5, 1.48, -1.53], ["Al", -1.52, -1.57, 1.52], ["Al", 1.54, -1.57, -1.55], ["Sb", 0.01, 3.06, -0.02], ["Sb", 0.0, -0.03, 3.06], ["Sb", -3.06, -0.03, -0.01], ["Sb", 3.08, -0.03, -0.02], ["Sb", 0.02, -0.03, -3.1], ["Sb", 0.01, -3.11, -0.02], ["Al", -1.54, 4.58, 1.53], ["Al", -4.6, 1.51, 1.53], ["Al", -1.55, 1.51, 4.6], ["Al", 1.55, 4.58, -1.56], ["Al", 1.55, -1.58, 4.6], ["Al", 4.62, 1.5, -1.57]], "-1": [["Al", 1.49, 1.45, 1.48], ["Al", -1.48, 1.46, -1.5], ["Al", -1.5, -1.55, 1.5], ["Al", 1.5, -1.55, -1.51], ["Sb", 0.0, 3.09, -0.01], ["Sb", -3.09, -0.02, 0.01], ["Sb", -0.01, -0.02, 3.1], ["Sb", 3.11, -0.03, -0.03], ["Sb", 0.02, -0.02, -3.11], ["Sb", 0.01, -3.14, -0.01], ["Al", -1.54, 4.6, 1.53], ["Al", 1.54, 4.6, -1.55], ["Al", -4.62, 1.51, 1.54], ["Al", -1.55, 1.5, 4.62], ["Al", -4.61, -1.57, -1.54], ["Al", 1.54, -1.57, 4.61]]}}}, "notes": {"on all the methods": ["Charges from +4 to −4 were calculated, in a supercell of 54 atoms whose images lie 13.1 Å apart. There, at one mean-value k-point, away from Γ, VASP relaxed 110 defect structures with PBEsol, and then, with r²SCAN+rVV10, the best at each charge that the defect held. A relaxation stops, often at its first step in the second functional, once it is predicted to gain under 4 meV more in the first or 8 meV in the second (16 after its first step), and that gain is counted. One that runs out of steps may have up to 50 meV left. The size correction (after Kumagai and Oba) uses a static permittivity of 11.5. Of the structures in PBEsol, 48 began from random places, at charges of +2, +1, 0 and −1. Where PBEsol left other forms near the best there, the lowest few were relaxed in r²SCAN+rVV10 too. Last, ten in PBEsol began from the best structure of a nearby charge, which led to a lower state at a charge of −2 and −4. That stage, with its finds carried to nearby charges, lowered the first supercell's own state by 0.43 eV at −2 and 0.25 eV at −4. At the end the best structure was also tried with the net moment that a hybrid had found in a first pass: 4 μB at 0. That one was relaxed in r²SCAN+rVV10 in the first supercell and, if it was sound there, in the larger one, which decides. At 0 it gave no clearly lower state that is counted in r²SCAN+rVV10.", "Only its likeliest places and some random ones were calculated, so a lower one may have been missed.", "A guest that takes a host atom's site, and leaves that atom between the others, can count as this defect too, but the search often misses such forms. The values aren't compared with those of the two as separate defects, which may cost less.", "Only the nearest neighbours are listed, so longer bonds may be left out.", "Every value leaves out spin–orbit coupling, which in r²SCAN+rVV10 narrows the host's gap by 0.21 eV (14%).", "The host was relaxed with its symmetry kept. On a coarser k-mesh that both codes took, VASP's gap with the supercell's PAW files differs from our DFT code's in HSE06 by +0.052 eV (+3.0%), and in DD-RSH-CAM by +0.204 eV (+11.4%). The conduction-band bottom is set by our DFT code's gap, so depths below it from VASP's cells would change by as much against VASP's own.", "DD-RSH-CAM's share of exact exchange comes from the electronic permittivity in r²SCAN, and wasn't made self-consistent. Fitted to the screening in the random-phase approximation on r²SCAN's bands, its inverse range is 1.14 Å⁻¹.", "The search can still miss a lower structure. In 91 settled defects of a random sample, twelve further random starting structures at each charge that they held lowered the least energy at some Fermi level by over 0.1 eV in 11, in r²SCAN's first supercell. The median of those falls was 0.4 eV (17% of the gap), and the largest 1.9 eV. Counting unstable charges too, 27 of 424 states fell by over 0.1 eV. This record's values include no such further random structures.", "At a charge of −2 and −4, the search's last stage replaced its earlier state, for a gain of under 0.5 eV. That earlier state could still be the lower in a larger supercell or a hybrid.", "To scale any error here, 0.1 eV is 5.7% of this crystal's gap in HSE06. The tests and other runs of ours that the methods' notes cite mostly used earlier builds of the programs."], "on r²SCAN+rVV10": ["Aligned by the mean electrostatic potential, HSE06's valence-band top lies 0.26 eV below r²SCAN+rVV10's, and its conduction-band bottom 0.07 eV above r²SCAN+rVV10's, whose gap is 1.42 eV with the supercell's settings. Unless it is said below, a deep level stays put while those edges move, so its depth changes by that edge's shift.", "With r²SCAN+rVV10, VASP also relaxed the states that are stable or nearly so in a larger supercell, of 128 atoms whose images lie 17.4 Å apart, and corrected them likewise. That changed their energies by 0.00 eV at +1, +0.01 eV at 0, −0.03 eV at −1 and 0.00 eV at −2. In that cell they and the perfect crystal were last relaxed with four k-points in place of one, which by itself changed their energies by up to 0.09 eV. One more state was run in that cell, but at a charge of +2, a carrier that was held in the first cell didn't stay localised there by our test, which can be too strict, so its energy is less sure. The results include those changes, while the structures and the relaxation that follows a capture are the first cell's. Any other charge takes the change of the nearest one that was repeated. Counting from the valence-band top, the first cell alone gave (+1/0) at 0.93 eV; (0/−1) at 1.67 eV.", "At a charge of +1, with three unpaired electrons and 96% of the atoms' spin on one Fe, it has 4 Al at 2.67 to 2.73 Å and 6 Sb at 2.92 to 3.20 Å. At a charge of 0, with two unpaired electrons and 96% of the atoms' spin on one Fe, it has 4 Al at 2.59 to 2.69 Å and 6 Sb at 3.06 to 3.11 Å. At a charge of −1, with three unpaired electrons and 94% of the atoms' spin on one Fe, it has 4 Al at 2.55 to 2.64 Å and 4 Sb at 3.10 Å.", "From its element at 0 K, whatever else that would form, it costs 0.10 eV less.", "At a charge of 0 the defect can capture a hole from the valence-band top, which frees 0.94 eV. The atoms then move, by 2.3 amu^½ Å in mass-weighted distance, and give 0.17 eV to phonons, so the emission peaks at 0.77 eV. Of that relaxation, 0.03 eV is the correction for the cell's size, mostly for the ions' polarisation beyond it. The motion and its forces are only those within the cell. By the forces that set off that motion, the phonons' mean energy is 33 meV, and so the Huang–Rhys factor is 5.3. That makes the band 0.18 eV wide at half its height in the cold, and 0.24 eV at 300 K. The two states' parabolas cross 0.86 eV up, which is the classical barrier to capture without light. Any error in HSE06's gap passes into these energies. Stiff modes rule the phonons' mean energy, so the Huang–Rhys factor is a lower bound. This isn't the light of a transition within Fe's own d or f shells, which wasn't calculated. In our tests of an earlier version of this method in GaN, emission peaks were 0.15 to 0.9 eV too low, or 4 to 26% of its gap.", "At a charge of −4 at least one starting structure didn't settle, or moved atoms too far out for this cell, and is left out. Where Fe has a partly filled d or f shell, its levels are less sure, since r²SCAN misplaces such a shell.", "With the Fermi level at the valence-band top, the formation energy is 11.15 eV at a charge of −4. By these runs that charge is never stable, and in a larger cell the defect may not keep it.", "The chemical potentials rest on energies at 0 K in r²SCAN+rVV10, by our DFT code, of the elements, the host and any competing phases, each relaxed within its symmetry and searched for lower magnetic states in small cells. Those phases were picked from lists of known and predicted crystals by earlier calculations and learned potentials' estimates, so one may have been missed. Unmeasured cells that seem to be only the host with a little of the guest weren't counted.", "The potentials depend on a compound of which our lists have no measured structure. If it isn't really so stable, the defect would usually cost less."], "on HSE06": ["Our DFT code then relaxed the perfect cell and nine of the defect's structures in HSE06, on the same lattice but without dispersion forces. The perfect cell's atoms hardly moved. The valence-band top is the perfect cell's highest level, moved by HSE06's step from its k-point to the true top, and the gap of 1.8 eV is HSE06's by our DFT code.", "At each structure's end our DFT code searched for a lower electronic state, with the net spin free. The atoms were held in that search, so it can miss a state that is lower only once they have moved. At a charge of −4 it found a state 0.16 eV lower, with a net moment of 0.0 μB, which isn't counted, since a carrier is in a band or a wide orbital there, which gains too much by exchange with itself in so small a cell.", "At a charge of −1 the defect was also relaxed from the structure and spin that it has in DD-RSH-CAM, which gave no clearly lower state that it holds tightly.", "With r²SCAN+rVV10, VASP also relaxed the states that are stable or nearly so in a larger supercell, of 128 atoms whose images lie 17.4 Å apart, and corrected them likewise. That changed their energies by 0.00 eV at +1, +0.01 eV at 0, −0.03 eV at −1 and 0.00 eV at −2. In that cell they and the perfect crystal were last relaxed with four k-points in place of one, which by itself changed their energies by up to 0.09 eV. One more state was run in that cell, but at a charge of +2, a carrier that was held in the first cell didn't stay localised there by our test, which can be too strict, so its energy is less sure. HSE06 wasn't run in that cell, and its energies at those charges are given the same changes. Any other charge takes the change of the nearest one that was repeated. But the hybrid's state takes +0.01 eV at 0 instead, which is r²SCAN+rVV10's change for another of its structures or spins.", "As the Fermi level rises through the gap, the defect's charge goes from +1 to 0, then −1. (+1/0) lies 1.34 eV above the valence-band top and 0.42 eV below the conduction-band bottom. (0/−1) lies 1.74 eV above the valence-band top and 0.02 eV below the conduction-band bottom.", "Counting from the valence-band top, the study from r²SCAN+rVV10's energies, in the same gap, has (+1/0) at 0.94 eV; (0/−1) at 1.63 eV.", "At a charge of +1, with three unpaired electrons and 95% of the atoms' spin on one Fe, it has 4 Al at 2.69 to 2.74 Å and 6 Sb at 2.94 to 3.18 Å. At a charge of 0, with four unpaired electrons and 77% of the atoms' spin on one Fe, it has 4 Al at 2.63 to 2.73 Å and 5 Sb at 2.94 to 3.11 Å. At a charge of −1, with three unpaired electrons and 84% of the atoms' spin on one Fe, it has 4 Al at 2.55 to 2.64 Å and 4 Sb at 3.10 Å.", "The defect's own relaxation in HSE06 gained 0.06 eV at +2, 0.01 eV at +1, 0.01 eV at 0, 0.00 eV at −1, 0.02 eV at −2, 0.02 eV at −3 and 0.02 eV at −4.", "At a charge of 0 the defect can capture a hole from the valence-band top, which frees 1.34 eV. The atoms then move, by 1.4 amu^½ Å in mass-weighted distance, and give 0.10 eV to phonons, so the emission peaks at 1.24 eV. Of that relaxation, 0.03 eV is the correction for the cell's size, mostly for the ions' polarisation beyond it. The motion and its forces are only those within the cell. They relax too little within the cell for the phonons' energy to be told from noise, but by a classical estimate the band is 0.17 eV wide at half its height at 300 K. As it came, that energy is 34 meV, for a Huang–Rhys factor of 3.0, which is only for information. The two states' parabolas cross 3.8 eV up, which is the classical barrier to capture without light. Any error in HSE06's gap passes into these energies. This isn't the light of a transition within Fe's own d or f shells, which wasn't calculated. With so little relaxation the barrier can't be told from noise either. This hybrid's light, as it's calculated here, wasn't checked against measurement. This capture's relaxation rests on one k-point in the first supercell, and has no usable check on more. ", "At a charge of −4 at least one starting structure didn't settle, or moved atoms too far out for this cell, and is left out. Where Fe has a partly filled d or f shell, its levels are less sure, since its starting structures and spins come from semilocal functionals, and a hybrid too can misplace such a shell.", "The level (0/−1) lies so near the conduction-band bottom that the charge −1 may not be stable."], "on DD-RSH-CAM": ["Our DFT code then relaxed the perfect cell and ten of the defect's structures in DD-RSH-CAM, on the same lattice but without dispersion forces. The perfect cell's atoms hardly moved. The valence-band top is the perfect cell's highest level, moved by DD-RSH-CAM's step from its k-point to the true top, and the gap of 1.8 eV is DD-RSH-CAM's by our DFT code. DD-RSH-CAM's share of exact exchange falls from 100% at short range to 10% at long range, which is the inverse of the crystal's electronic permittivity, and is half way between at 0.4 Å.", "At each structure's end our DFT code searched for a lower electronic state, with the net spin free. The atoms were held in that search, so it can miss a state that is lower only once they have moved. At a charge of 0 the state that counts is that search's, with four unpaired electrons, and lies 0.14 eV below the state with two unpaired electrons from which the search began, which is part of its gain on relaxing.", "At a charge of −1 the defect was also relaxed from the structure and spin that it has in HSE06, which gave no clearly lower state that it holds tightly. At a charge of −2 the defect was also relaxed from the structure and spin that it has in HSE06, which gave no clearly lower state that it holds tightly.", "With r²SCAN+rVV10, VASP also relaxed the states that are stable or nearly so in a larger supercell, of 128 atoms whose images lie 17.4 Å apart, and corrected them likewise. That changed their energies by 0.00 eV at +1, +0.01 eV at 0, −0.03 eV at −1 and 0.00 eV at −2. In that cell they and the perfect crystal were last relaxed with four k-points in place of one, which by itself changed their energies by up to 0.09 eV. One more state was run in that cell, but at a charge of +2, a carrier that was held in the first cell didn't stay localised there by our test, which can be too strict, so its energy is less sure. DD-RSH-CAM wasn't run in that cell, and its energies at those charges are given the same changes. Any other charge takes the change of the nearest one that was repeated. But the hybrid's state takes +0.01 eV at 0 instead, which is r²SCAN+rVV10's change for another of its structures or spins.", "As the Fermi level rises through the gap, the defect's charge goes from +2 to +1, then 0, then −1. (+2/+1) lies 0.64 eV above the valence-band top and 1.15 eV below the conduction-band bottom. (+1/0) lies 1.37 eV above the valence-band top and 0.43 eV below the conduction-band bottom. (0/−1) lies 1.79 eV above the valence-band top and 0.00 eV below the conduction-band bottom.", "Counting from the valence-band top, the study from r²SCAN+rVV10's energies, in HSE06's gap of 1.8 eV, has (+1/0) at 0.94 eV; (0/−1) at 1.63 eV. That puts (+1/0) 0.81 eV and (0/−1) 0.13 eV below HSE06's conduction-band bottom.", "At a charge of +2, with four unpaired electrons and 93% of the atoms' spin on one Fe, it has 4 Al at 2.79 to 2.85 Å and 6 Sb at 3.01 to 3.16 Å. At a charge of +1, with three unpaired electrons and 97% of the atoms' spin on one Fe, it has 4 Al at 2.70 to 2.75 Å and 6 Sb at 2.95 to 3.18 Å. At a charge of 0, with four unpaired electrons and 81% of the atoms' spin on one Fe, it has 4 Al at 2.65 to 2.79 Å and 6 Sb at 3.02 to 3.16 Å. At a charge of −1, with three unpaired electrons and 92% of the atoms' spin on one Fe, it has 4 Al at 2.62 to 2.78 Å and 6 Sb at 3.03 to 3.18 Å.", "In DD-RSH-CAM some of the charge is in a band at a charge of −4, so that state is left out.", "The defect's own relaxation in DD-RSH-CAM gained 0.12 eV at +2, 0.03 eV at +1, 0.28 eV at 0, 0.15 eV at −1, 0.53 eV at −2 and 0.44 eV at −3.", "At a charge of +2 the defect can capture an electron from the conduction-band bottom, which frees 1.15 eV. The atoms then move, by 2.0 amu^½ Å in mass-weighted distance, and give 0.12 eV to phonons, so the emission peaks at 1.03 eV. By the forces that set off that motion, the phonons' mean energy is 35 meV, and so the Huang–Rhys factor is 3.5. That makes the band 0.15 eV wide at half its height in the cold, and 0.20 eV at 300 K. The two states' parabolas cross 2.2 eV up, which is the classical barrier to capture without light. Any error in DD-RSH-CAM's gap passes into these energies. Stiff modes rule the phonons' mean energy, so the Huang–Rhys factor is a lower bound. This isn't the light of a transition within Fe's own d or f shells, which wasn't calculated. This hybrid's light, as it's calculated here, wasn't checked against measurement. In r²SCAN+rVV10 a carrier at a charge of +2 didn't stay localised in the larger supercell. The hybrid wasn't run there, so the first cell's small size may be what holds its own, and this capture's numbers are less sure. This capture's relaxation rests on one k-point in the first supercell, and has no usable check on more. ", "At a charge of −4 at least one starting structure didn't settle, or moved atoms too far out for this cell, and is left out. Where Fe has a partly filled d or f shell, its levels are less sure, since its starting structures and spins come from semilocal functionals, and a hybrid too can misplace such a shell.", "The level (0/−1) lies so near the conduction-band bottom that the charge −1 may not be stable."]}, "run_times": ["HSE06 single point, with a search for lower states, in our DFT code, 2 runs (54 to 55 atoms): 16 to 25 s each on one H200.", "HSE06 relaxation, with a search for lower states, in our DFT code, 8 runs (54 to 55 atoms): 9 to 40 s each on one H200.", "HSE06 band edges of the host in our DFT code (2 atoms): 7 s on 16 vCPUs (AMD EPYC).", "HSE06 relaxation, with a search for lower states, in our DFT code, 2 runs (55 atoms): 864 to 1,773 s each on 8 vCPUs (AMD EPYC, Intel Xeon).", "DD-RSH-CAM single point, with a search for lower states, in our DFT code, 2 runs (54 to 55 atoms): 20 to 47 s each on one H200.", "DD-RSH-CAM relaxation, with a search for lower states, in our DFT code, 8 runs (54 to 55 atoms): 15 to 112 s each on one H200.", "DD-RSH-CAM band edges of the host in our DFT code (2 atoms): 8 s on 16 vCPUs (AMD EPYC).", "DD-RSH-CAM relaxation, with a search for lower states, in our DFT code, 4 runs (55 atoms): 3,388 to 8,746 s each on 8 vCPUs (AMD EPYC, Intel Xeon).", "HSE06 single point of a reference in our DFT code (1 atoms): 43 s on 8 vCPUs (AMD EPYC).", "r²SCAN+rVV10 single point, with a search for lower states, in our DFT code, 4 runs (54 to 55 atoms): 113 to 211 s each on 8 vCPUs (Intel Xeon).", "r²SCAN+rVV10 single point of a reference in our DFT code (1 atoms): 4 s on 8 vCPUs (AMD EPYC)."]}